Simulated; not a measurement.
{"formula": "CuSbOS", "space_group": "Pbcm", "property": "Bader charges", "method": {"name": "r²SCAN, with Bader's analysis of the density", "program": "our DFT code", "known_error": "In our tests on over 100 crystals, our DFT code's and VASP's mean charges of an element differed by 0.01 e in the median, and by about 0.3 e at most, in perchlorates, where our DFT code's match a calculation with all the electrons."}, "notes": ["Sites are numbered by element in the order of the structure's list, and are given only where an element's atoms differ by 0.05 e or more.", "A Bader charge is not an oxidation state: in a salt it's usually smaller, and in an alloy it also counts how the atoms share the space.", "Our own script averages the atoms' charges, and gives any maximum of the density on a bond between two like atoms of a non-metal or metalloid to those atoms.", "The values leave out spin–orbit coupling.", "The remaining notes are on the crystal's structure and ground state.", "r²SCAN puts Cu's and Ag's filled d levels too high, so such a compound's gap is typically 0.6 to 1.1 eV too narrow, and can close."], "structure": {"cell": {"a": 9.348, "b": 5.618, "c": 10.54}, "sites": [["Cu", "8e", 0.0345, 0.0934, 0.1028], ["Sb", "4c", 0.3945, 0.25, 0], ["Sb", "4d", 0.3213, 0.8055, 0.25], ["O", "8e", 0.4645, 0.5642, 0.613], ["S", "4c", 0.8472, 0.25, 0], ["S", "4d", 0.1947, 0.1904, 0.25]], "relaxed_in": "r²SCAN", "starting_structure": "a calculated one from the Open Quantum Materials Database"}, "values": {"mean_charges_e": {"Cu": 0.43, "Sb": 1.78, "O": -1.29, "S": -0.92}, "charges_of_unlike_sites_e": {"Sb1": 1.92, "Sb2": 1.65}, "mean_basin_volumes_Å3": {"Cu": 13.8, "Sb": 19.1, "O": 13.3, "S": 23.0}}, "ground_state": {"method": "r²SCAN", "program": "our DFT code", "energy_above_hull_meV_per_atom": 62, "magnetic_order": "none"}, "run_times": {"this_property": ["Our DFT code, r²SCAN single point with Bader charges (32 atoms, 72 k-points): 26 s on 16 vCPUs (AMD EPYC)."]}}